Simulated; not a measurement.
{"formula": "Bi12GeO20", "space_group": "I23", "property": "core-level shift in X-ray photoemission", "of": {"line": "Bi 4f", "reference": "bismuth, in space group 166"}, "method": {"name": "r²SCAN without spin–orbit coupling, with a core electron taken out of one atom in a supercell of 33 atoms, and the valence electrons relaxed (ΔSCF). Our own script subtracts the reference crystal's result", "program": "VASP 6.6.1, with our DFT code and pydefect 0.10.1 for a charged supercell's images", "known_error": "In our tests on 16 lines of oxides with a gap, 11 shifts were 0.4 to 1.5 eV above the measured ones, by 1.1 on average, and the others, which were Ti's and those of the narrow-gap Bi₂O₂Se, were up to 0.8 below them."}, "notes": ["The hole leaves the supercell charged. The screening part includes a correction of +0.45 eV for its periodic images, with the electrons' permittivity of 5.7 that our DFT code gives in r²SCAN.", "Counted from the valence band's top, as the known error's measurements of such crystals are too, a shift tells as much of that top as of the atom's charge. Counted from the Fermi level, as most spectra are, the line would lie higher by up to that top's real distance from the conduction band. The top is r²SCAN's, whose error differs between kinds of state, so a small shift between two crystals with unlike tops may be the functional's.", "A positive shift is a higher binding energy than the reference's. The initial-state part is from the level's depth in the ground state, and the screening part is positive where the hole is screened less well than in the reference. Satellites, vibrations and surfaces are left out.", "The level's depth is from the crystal's own cell, and the screening part from two runs of the supercell with the same settings, with the hole and without. There the hole's atom is a species of its own, and the others may have softer PAW files.", "The reference was calculated at its measured structure.", "The remaining notes are on the crystal's structure and ground state.", "With spin–orbit coupling a gap in r²SCAN is usually too narrow, so it needn't be nearer the real one than the gap without."], "caution": "Some of these results are doubtful; see the notes after them.", "values": {"binding_energy_from_the_valence_band_top_eV": 157.06, "binding_energy_shift_eV": 0.06, "initial_state_part_eV": -1.15, "screening_part_eV": 1.21, "counted_from": "the valence band's top", "reference_counted_from": "the Fermi level"}, "structure": {"cell": {"a": 10.191}, "sites": [["Bi", "24f", 0.0165, 0.1762, 0.6813], ["Ge", "2a", 0, 0, 0], ["O", "8c", 0.1003, 0.1003, 0.1003], ["O", "8c", 0.3049, 0.3049, 0.3049], ["O", "24f", 0.0127, 0.3663, 0.2515]], "relaxed_in": "r²SCAN", "starting_structure": "a measured one from the Crystallography Open Database"}, "ground_state": {"method": "r²SCAN", "program": "our DFT code", "energy_above_hull_meV_per_atom": 0, "magnetic_order": "none"}, "notes_on_the_results": {"notes": ["In the supercell of the reference, bismuth, the hole raises the Fermi level by 0.3 eV, so these energies may all be too low by up to that much.", "The remaining notes are on the crystal's structure and ground state.", "The ground state's band edges weren't searched for again with spin–orbit coupling, so its gap with that may be too wide.", "Without spin–orbit coupling, a wide gap in r²SCAN of an oxide of Bi is typically within about 10% of the measured edge of absorption."]}, "run_times": {"this_property": ["Our DFT code, r²SCAN DFPT permittivity and Born charges with their ground state (33 atoms, 32 k-points, 160-point k-mesh for the field's response in a reduced basis): 8.1 min on 16 vCPUs (AMD EPYC).", "pydefect, image-charge correction: 2 s on 4 vCPUs (Intel Xeon).", "Its runs, timed or not, include those on its reference."]}}